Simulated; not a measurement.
{"formula": "K2ThGe2O6", "space_group": "C2/m", "property": "effective masses", "method": {"name": "r²SCAN without spin–orbit coupling or phonons, as the bare bands' conductivity masses, averaged over each edge's carriers at 300 K", "program": "The DFT code and BoltzTraP2 26.3.1", "known_error": "We have no test on the bands of thorium, whose masses depend strongly on the functional."}, "notes": ["A carrier's mass is the harmonic mean over directions.", "The distance to the next band is the least at one k-point, among the states within 0.1 eV of the edge.", "In reality an actinide's 5f bands are much changed by spin–orbit coupling and by correlation, which are left out, so the figures for any edge that is made of them are only a rough guide.", "Coordinates of k are in the reciprocal axes of the conventional cell.", "The remaining notes are on the crystal's structure and ground state.", "The gap in r²SCAN is typically 20 to 30% too narrow, by our tests."], "structure": {"cell": {"a": 10.286, "b": 6.067, "c": 7.142, "beta": 122.63}, "sites": [["K", "4i", 0.2074, 0, 0.6838], ["Th", "2a", 0, 0, 0], ["Ge", "4i", 0.4609, 0, 0.3077], ["O", "4i", 0.2585, 0, 0.1291], ["O", "8j", 0.0388, 0.2628, 0.2597]], "relaxed_in": "r²SCAN", "starting_structure": "a calculated one from the Alexandria database"}, "values": {"electron_mass_mₑ": 1.3, "electron_masses_by_direction_mₑ": {"at 5° from the normal to the ab plane": 3.5, "across that direction": 0.97}, "electron_density_of_states_mass_mₑ": 2.1, "effective_density_of_conduction_states_at_300_K_per_cm3": 7.6e+19, "conduction_bottom_at": "near k = (0.02, 0, 0.26)", "distance_to_the_next_conduction_band_eV": 0.56, "hole_mass_mₑ": 1.0, "hole_masses_by_direction_mₑ": {"at 3° from c": 0.57, "along b": 0.92, "at 3° from the normal to the bc plane": 6.1}, "hole_density_of_states_mass_mₑ": 2.5, "effective_density_of_valence_states_at_300_K_per_cm3": 9.7e+19, "valence_top_at": "zone-boundary point k = (0.5, 0.5, 0)", "distance_to_the_next_valence_band_eV": 1.1}, "ground_state": {"method": "r²SCAN", "program": "dft", "energy_above_hull_meV_per_atom": 32, "magnetic_order": "none"}, "run_times": {"this_property": ["r²SCAN single point with band energies, 2 runs (11 atoms, 60 k-points): 8 s (bands at 1 k-point) and 13 s (bands at 86 k-points) on 4 vCPUs (Intel Xeon).", "r²SCAN single point with band energies, 4 runs (11 atoms, 60 k-points): from 6 s (bands at 301 k-points) to 17 s (bands at 320 k-points) on 16 vCPUs, summing to 43 s.", "BoltzTraP2, band interpolation and Boltzmann transport (11 atoms, 2 bands, 616 irreducible k-points): 7 s on 4 vCPUs (AMD EPYC).", "Together these used 13 vCPU-minutes."]}}